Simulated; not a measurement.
{"formula": "WPt2Au", "space_group": "P4/mmm", "property": "Mössbauer parameters", "of": {"nucleus": "197Au"}, "method": {"name": "r²SCAN", "program": "dft", "known_error": "Those of linear gold(I) were 11 to 38% too small, and those of square-planar gold(III) up to 1.9 mm/s off, most of all where the measured one is near zero."}, "notes": ["Spin–orbit coupling is left out, which can move the gradients at and beside W, Pt and Au. In our tests it moved some heavy elements' by next to nothing, and Bi's in Bi₂Se₃ by over half."], "structure": {"cell": {"a": 2.815, "c": 8.018}, "sites": [["W", "1a", 0, 0, 0], ["Pt", "2h", 0.5, 0.5, 0.2309], ["Au", "1b", 0, 0, 0.5]], "relaxed_in": "r²SCAN", "starting_structure": "a calculated one from the Alexandria database"}, "values": {"sites": {"Au": {"isomer_shift_mm_per_s": null, "quadrupole_splitting_mm_per_s": 1.2, "Vzz_1e21_V_per_m2": 11.3, "asymmetry": 0, "Vzz_axis": "along c"}}}, "ground_state": {"method": "r²SCAN", "program": "dft", "energy_above_hull_meV_per_atom": 49, "magnetic_order": "none"}, "notes_on_the_results": {"notes": ["The parameters are for atoms at rest. Velocities are for the γ ray of 77.3 keV. The splitting has the sign of eQVzz, for the ground level's tabulated quadrupole moment Q of +547 mb (Stone, IAEA, INDC(NDS)-0833, 2021).", "At Au the isomer shift comes out as +0.15 mm/s.", "By Löwdin's projections in the DFT code, Au's d orbitals hold 9.73 electrons, and dxy + dx²−y² − (dxz + dyz)/2 − dz² is +0.02, with z along the axis of Vzz. These counts move charge from anions to cations, so they compare only between sites with like neighbours, and to about 0.03 electron. A positive imbalance makes Vzz more positive, but uneven p orbitals, which aren't counted, often outweigh it.", "The isomer shift is against a source in Pt, from the density at the nucleus by a straight line that is fitted to the measured shifts of 12 sites. It misses those by nearly a fifth of their range, so the shift isn't given as a value."]}, "run_times": {"this_property": ["r²SCAN single point with electric field gradients (4 atoms, 15,680 k-points): 70 s on 4 vCPUs (Intel Xeon).", "r²SCAN single point with electric field gradients on a coarser k-mesh as a check (4 atoms, 6,174 k-points): 29 s on 4 vCPUs (Intel Xeon).", "r²SCAN single point (4 atoms, 3,380 k-points): 23 s on 4 vCPUs (AMD EPYC).", "Together these used 8.1 vCPU-minutes."]}}